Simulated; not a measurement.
{"material": "ZrSi on diamond(110)", "family": "contacts to diamond", "design": {"semiconductor": "diamond", "face": "(110)", "contact": "ZrSi", "termination": null}, "name": "ZrSi on diamond(110)", "semiconductor": "diamond", "semiconductor_face": "(110)", "contact": "ZrSi", "contact_structure": "FeB type", "contact_space_group": "Pnma", "spin": "none, so any magnetic order is left out", "terminating_element": null, "segregated_element": null, "method": "Periodic cells of alternating semiconductor and contact, each with two interfaces and its own orientation of the contact, which takes the strain. The learned potential PET-MAD chose each cell's endings and arrangement. Our DFT code then relaxed all but the semiconductor's middle in r²SCAN (PAW, 480 eV). A barrier joins r²SCAN's Fermi level to the bulk's HSE06 band edges through the electrostatic potential in that middle, with spin–orbit coupling in the valence edge. It and the interface energy are means of the cell's two interfaces. The interface energy is against the bulk semiconductor and the strained contact, whose strain energy is the learned potential's, at the chemical potentials given, which are in the middle of any range that is left free, and against the pure element for any added atoms. That with no reservoir has each cell at the potentials that favour it least, of those that the two crystals allow. A relaxation has settled once its forces are under 0.12 eV/Å and the next step promises under 0.03 eV, or once they are under 0.35 eV/Å and two steps have gained under 0.03 eV.", "check_against_measurements": {"summary": "This method failed its comparison with measurements on such contacts. Against published hole barriers of 38 contacts on bare or terminated diamond, it was 0.62 eV off (root mean square), and 0.31 eV too high on average. The difference between two contacts or terminations was 0.66 eV off, which ties with the 0.67 eV of predicting none. Compounds and interface energies are unchecked. That comparison came before terminated faces were made to keep their order, and a rerun of most of those cases was no better. The calculated gap is 5.30 eV, against a measured 5.47 (as quoted by Baumann and Nemanich, Journal of Applied Physics 83, 2072, 1998). So these values are this method's, and aren't known to be a real contact's.", "properties": {}}, "notes": ["every interface is clean and at 0 K; the search lets the outer 3 to 4 Å of each crystal mix, which for a reactive metal can take up most or all of the contact, as that may be only 11 Å thick", "the search is short and can miss the lowest arrangement, and the barriers have no image lowering or band bending", "the k-mesh is shifted to leave out the zone's centre, so states at a band's very edge aren't sampled; a negative barrier means that the Fermi level lies in the band, and its size is rough", "VASP supplied the band edges' small steps from the k-mesh to the true extrema, and the spin–orbit shift"], "electron_barrier_eV": 4.26, "hole_barrier_eV": 1.03, "hse06_band_gap_eV": 5.3, "interface_energy_J_per_m2": 3.87, "interface_energy_with_no_reservoir_J_per_m2": 4.31, "values_are": "means over the cells", "cells_without_a_result": 0, "barrier_standard_error_eV": 0.1, "barrier_standard_error_is": "from the 0.14 eV by which such a contact's cells usually scatter", "chemical_potentials_against_the_elements_eV": {"C": 0.0, "Zr": -0.99, "Si": -0.99}, "cells": [{"contact_face": "(100)", "contact_strains_percent": [-5.3, -6.1], "area_angstrom2": 35.9, "formula": "C96Si12Zr16", "electron_barrier_eV": 4.25, "hole_barrier_eV": 1.05, "interface_energy_J_per_m2": 3.74, "k_mesh": [6, 6, 1], "largest_force_eV_per_angstrom": 0.226, "relaxation_settled": true, "thickest_mixed_layer_angstrom": 0.0, "contact_atoms": 28, "contact_atoms_over_3.6_angstrom_from_the_semiconductors": 16, "structure_from_the_learned_potential": {"lattice_angstrom": [[5.035, 3.561, 0.0], [-5.035, 3.561, 0.0], [1.287, 0.367, 28.931]], "species": ["Si", "Si", "Si", "Si", "Zr", "Zr", "Zr", "Zr", "C", "C", "C", "C", "C", "C", "C", "C", "C", "C", "C", "C", "C", "C", "C", "C", "C", "C", "C", "C", "C", "C", "C", "C", "C", "C", "C", "C", "C", "C", "C", "C", "C", "C", "C", "C", "C", "C", "C", "C", "C", "C", "C", "C", "C", "C", "C", "C", "C", "C", "C", "C", "C", "C", "C", "C", "C", "C", "C", "C", "C", "C", "C", "C", "C", "C", "C", "C", "C", "C", "C", "C", "C", "C", "C", "C", "C", "C", "C", "C", "C", "C", "C", "C", "C", "C", "C", "C", "C", "C", "C", "C", "C", "C", "C", "C", "Zr", "Zr", "Zr", "Zr", "Si", "Si", "Si", "Si", "Zr", "Zr", "Zr", "Zr", "Si", "Si", "Si", "Si", "Zr", "Zr", "Zr", "Zr"], "cartesian_positions_angstrom": [[-0.14, 0.272, -10.986], [-0.14, 3.832, -10.986], [1.368, 2.029, -10.52], [1.368, 5.59, -10.52], [-1.259, 5.733, -9.074], [-1.26, 2.172, -9.075], [-3.758, 3.756, -8.555], [1.278, 3.756, -8.556], [-0.004, 6.191, -6.921], [-0.005, 2.631, -6.923], [2.543, 2.63, -6.922], [-2.495, 2.629, -6.919], [1.267, 1.814, -6.903], [1.266, 5.371, -6.902], [-1.249, 5.371, -6.863], [-1.25, 1.812, -6.865], [3.779, 4.444, -5.676], [1.265, 0.88, -5.673], [-0.006, 0.017, -5.671], [-1.25, 4.439, -5.674], [2.534, 3.574, -5.672], [1.266, 4.436, -5.674], [-0.001, 3.572, -5.669], [-2.501, 3.577, -5.672], [2.527, 2.675, -4.409], [0.004, 6.233, -4.41], [0.003, 2.666, -4.408], [-2.511, 2.672, -4.413], [-1.256, 1.778, -4.399], [1.266, 5.342, -4.409], [1.267, 1.783, -4.406], [-1.253, 5.341, -4.401], [-2.518, 3.561, -3.147], [1.259, 4.451, -3.147], [0.0, 0.0, -3.147], [-1.259, 4.451, -3.147], [0.0, 3.561, -3.147], [-1.259, 0.89, -3.147], [2.518, 3.561, -3.147], [1.259, 0.89, -3.147], [-1.259, 5.341, -1.888], [-2.518, 2.67, -1.888], [1.259, 1.78, -1.888], [0.0, 6.231, -1.888], [1.259, 5.341, -1.888], [0.0, 2.67, -1.888], [-1.259, 1.78, -1.888], [2.518, 2.67, -1.888], [0.0, 0.0, -0.629], [-1.259, 4.451, -0.629], [2.518, 3.561, -0.629], [1.259, 0.89, -0.629], [-2.518, 3.561, -0.629], [1.259, 4.451, -0.629], [0.0, 3.561, -0.629], [-1.259, 0.89, -0.629], [1.259, 1.78, 0.629], [0.0, 6.231, 0.629], [-1.259, 1.78, 0.629], [2.518, 2.67, 0.629], [-1.259, 5.341, 0.629], [-2.518, 2.67, 0.629], [1.259, 5.341, 0.629], [0.0, 2.67, 0.629], [2.518, 3.561, 1.888], [1.259, 0.89, 1.888], [0.0, 3.561, 1.888], [-1.259, 0.89, 1.888], [0.0, 0.0, 1.888], [-1.259, 4.451, 1.888], [-2.518, 3.561, 1.888], [1.259, 4.451, 1.888], [-1.259, 1.78, 3.147], [2.518, 2.67, 3.147], [1.259, 5.341, 3.147], [0.0, 2.67, 3.147], [1.259, 1.78, 3.147], [0.0, 6.231, 3.147], [-1.259, 5.341, 3.147], [-2.518, 2.67, 3.147], [-1.262, 4.456, 4.403], [1.257, 4.443, 4.401], [-1.257, 0.894, 4.402], [-0.007, 3.561, 4.409], [-3.778, 4.447, 4.404], [2.523, 3.56, 4.411], [5.032, 3.558, 4.411], [-2.516, 3.56, 4.411], [-0.006, 2.659, 5.672], [-2.511, 2.656, 5.673], [1.262, 5.345, 5.671], [2.525, 2.657, 5.673], [-1.258, 5.357, 5.679], [1.259, 1.792, 5.67], [-0.001, 6.216, 5.672], [-1.258, 1.796, 5.676], [-1.254, 4.421, 6.865], [3.785, 4.423, 6.864], [1.265, 4.413, 6.905], [-3.773, 4.414, 6.901], [-0.01, 3.6, 6.919], [-2.499, 3.601, 6.922], [2.54, 3.602, 6.921], [-0.01, 0.036, 6.919], [1.261, 2.471, 8.556], [1.26, 6.031, 8.557], [-1.239, 4.061, 9.074], [3.797, 4.061, 9.074], [-3.866, 4.196, 10.519], [1.169, 4.195, 10.519], [2.679, 2.394, 10.984], [-2.356, 2.394, 10.984], [0.022, 2.405, 12.125], [0.022, 5.965, 12.125], [-2.506, 4.185, 13.116], [2.53, 4.185, 13.116], [0.105, 0.627, 14.177], [0.105, 4.188, 14.177], [-1.316, 5.967, 14.751], [-1.316, 2.407, 14.751], [1.297, 2.408, 15.808], [1.297, 5.968, 15.808], [-1.232, 4.187, 16.807], [3.804, 4.187, 16.807]]}, "structure_relaxed_in_r2scan": {"lattice_angstrom": [[5.035, 3.561, 0.0], [-5.035, 3.561, 0.0], [1.298, 0.423, 28.761]], "species": ["Si", "Si", "Si", "Si", "Zr", "Zr", "Zr", "Zr", "C", "C", "C", "C", "C", "C", "C", "C", "C", "C", "C", "C", "C", "C", "C", "C", "C", "C", "C", "C", "C", "C", "C", "C", "C", "C", "C", "C", "C", "C", "C", "C", "C", "C", "C", "C", "C", "C", "C", "C", "C", "C", "C", "C", "C", "C", "C", "C", "C", "C", "C", "C", "C", "C", "C", "C", "C", "C", "C", "C", "C", "C", "C", "C", "C", "C", "C", "C", "C", "C", "C", "C", "C", "C", "C", "C", "C", "C", "C", "C", "C", "C", "C", "C", "C", "C", "C", "C", "C", "C", "C", "C", "C", "C", "C", "C", "Zr", "Zr", "Zr", "Zr", "Si", "Si", "Si", "Si", "Zr", "Zr", "Zr", "Zr", "Si", "Si", "Si", "Si", "Zr", "Zr", "Zr", "Zr"], "cartesian_positions_angstrom": [[-0.139, 0.252, -10.947], [-0.139, 3.812, -10.947], [1.341, 2.015, -10.438], [1.341, 5.575, -10.438], [-1.282, 5.659, -9.126], [-1.282, 2.099, -9.126], [-3.789, 3.765, -8.44], [1.246, 3.765, -8.44], [-0.025, 6.182, -6.888], [-0.025, 2.62, -6.89], [2.531, 2.624, -6.889], [-2.506, 2.623, -6.89], [1.253, 1.817, -6.877], [1.252, 5.377, -6.877], [-1.264, 5.357, -6.882], [-1.265, 1.798, -6.884], [3.775, 4.437, -5.679], [1.263, 0.89, -5.65], [-0.005, 0.02, -5.672], [-1.263, 4.434, -5.677], [2.522, 3.579, -5.674], [1.254, 4.448, -5.651], [-0.01, 3.574, -5.671], [-2.512, 3.571, -5.672], [2.52, 2.671, -4.408], [-0.001, 6.227, -4.407], [-0.001, 2.661, -4.405], [-2.516, 2.665, -4.405], [-1.26, 1.78, -4.407], [1.259, 5.342, -4.401], [1.264, 1.782, -4.399], [-1.261, 5.344, -4.408], [-2.518, 3.561, -3.147], [1.259, 4.451, -3.147], [0.0, 0.0, -3.147], [-1.259, 4.451, -3.147], [0.0, 3.561, -3.147], [-1.259, 0.89, -3.147], [2.518, 3.561, -3.147], [1.259, 0.89, -3.147], [-1.259, 5.341, -1.888], [-2.518, 2.67, -1.888], [1.259, 1.78, -1.888], [0.0, 6.231, -1.888], [1.259, 5.341, -1.888], [0.0, 2.67, -1.888], [-1.259, 1.78, -1.888], [2.518, 2.67, -1.888], [0.0, 0.0, -0.629], [-1.259, 4.451, -0.629], [2.518, 3.561, -0.629], [1.259, 0.89, -0.629], [-2.518, 3.561, -0.629], [1.259, 4.451, -0.629], [0.0, 3.561, -0.629], [-1.259, 0.89, -0.629], [1.259, 1.78, 0.629], [0.0, 6.231, 0.629], [-1.259, 1.78, 0.629], [2.518, 2.67, 0.629], [-1.259, 5.341, 0.629], [-2.518, 2.67, 0.629], [1.259, 5.341, 0.629], [0.0, 2.67, 0.629], [2.518, 3.561, 1.888], [1.259, 0.89, 1.888], [0.0, 3.561, 1.888], [-1.259, 0.89, 1.888], [0.0, 0.0, 1.888], [-1.259, 4.451, 1.888], [-2.518, 3.561, 1.888], [1.259, 4.451, 1.888], [-1.259, 1.78, 3.147], [2.518, 2.67, 3.147], [1.259, 5.341, 3.147], [0.0, 2.67, 3.147], [1.259, 1.78, 3.147], [0.0, 6.231, 3.147], [-1.259, 5.341, 3.147], [-2.518, 2.67, 3.147], [-1.258, 4.448, 4.407], [1.263, 4.448, 4.399], [-1.256, 0.886, 4.406], [0.001, 3.566, 4.405], [-3.774, 4.449, 4.401], [2.522, 3.564, 4.407], [5.038, 3.565, 4.405], [-2.514, 3.564, 4.406], [-0.003, 2.66, 5.672], [-2.508, 2.656, 5.675], [1.263, 5.344, 5.648], [2.527, 2.656, 5.675], [-1.253, 5.36, 5.676], [1.261, 1.786, 5.648], [-0.001, 6.218, 5.671], [-1.253, 1.799, 5.673], [-1.248, 4.439, 6.882], [3.787, 4.439, 6.881], [1.269, 4.418, 6.876], [-3.769, 4.418, 6.875], [-0.006, 3.609, 6.888], [-2.488, 3.619, 6.887], [2.549, 3.617, 6.888], [-0.008, 0.047, 6.888], [1.296, 2.471, 8.439], [1.297, 6.032, 8.439], [-1.208, 4.137, 9.124], [3.827, 4.137, 9.124], [-3.833, 4.221, 10.436], [1.203, 4.222, 10.436], [2.682, 2.425, 10.946], [-2.353, 2.425, 10.946], [0.043, 2.437, 12.034], [0.043, 5.997, 12.034], [-2.502, 4.216, 13.095], [2.534, 4.216, 13.095], [0.102, 0.659, 14.071], [0.102, 4.22, 14.071], [-1.298, 6.0, 14.689], [-1.298, 2.44, 14.689], [1.306, 2.445, 15.666], [1.306, 6.005, 15.666], [-1.238, 4.222, 16.726], [3.798, 4.222, 16.726]]}}, {"contact_face": "(010)", "contact_strains_percent": [1.6, -5.3], "area_angstrom2": 35.9, "formula": "C96Si16Zr16", "electron_barrier_eV": 4.28, "hole_barrier_eV": 1.02, "interface_energy_J_per_m2": 3.99, "k_mesh": [6, 4, 1], "largest_force_eV_per_angstrom": 0.263, "relaxation_settled": true, "thickest_mixed_layer_angstrom": 0.0, "contact_atoms": 32, "contact_atoms_over_3.6_angstrom_from_the_semiconductors": 24, "structure_from_the_learned_potential": {"lattice_angstrom": [[5.035, 0.0, 0.0], [0.0, 7.121, 0.0], [2.518, 2.881, 30.978]], "species": ["Si", "Zr", "Si", "Zr", "Zr", "Zr", "Si", "Si", "C", "C", "C", "C", "C", "C", "C", "C", "C", "C", "C", "C", "C", "C", "C", "C", "C", "C", "C", "C", "C", "C", "C", "C", "C", "C", "C", "C", "C", "C", "C", "C", "C", "C", "C", "C", "C", "C", "C", "C", "C", "C", "C", "C", "C", "C", "C", "C", "C", "C", "C", "C", "C", "C", "C", "C", "C", "C", "C", "C", "C", "C", "C", "C", "C", "C", "C", "C", "C", "C", "C", "C", "C", "C", "C", "C", "C", "C", "C", "C", "C", "C", "C", "C", "C", "C", "C", "C", "C", "C", "C", "C", "C", "C", "C", "C", "Si", "Si", "Zr", "Zr", "Si", "Si", "Zr", "Zr", "Zr", "Zr", "Si", "Si", "Si", "Zr", "Si", "Zr", "Zr", "Zr", "Si", "Si", "Si", "Zr", "Si", "Zr"], "cartesian_positions_angstrom": [[1.922, 3.2, -10.758], [0.593, 5.75, -10.756], [3.114, 6.759, -10.756], [4.443, 2.19, -10.757], [2.212, 1.274, -8.836], [2.822, 4.829, -8.833], [0.291, 3.915, -8.445], [4.745, 0.362, -8.444], [2.527, 2.643, -6.975], [2.497, 6.207, -6.968], [3.787, 1.802, -6.924], [1.243, 5.362, -6.928], [0.022, 2.681, -6.902], [5.009, 6.24, -6.914], [3.775, 5.371, -6.867], [1.252, 1.802, -6.862], [2.519, 3.57, -5.7], [2.508, 0.012, -5.69], [1.255, 4.452, -5.679], [3.778, 0.882, -5.679], [5.033, 3.576, -5.653], [3.775, 4.451, -5.664], [-0.0, 0.006, -5.659], [1.251, 0.884, -5.658], [2.519, 2.67, -4.418], [1.257, 5.34, -4.406], [2.514, 6.226, -4.415], [3.775, 1.78, -4.408], [0.0, 2.673, -4.407], [-0.001, 6.234, -4.405], [3.774, 5.341, -4.403], [1.26, 1.78, -4.404], [0.0, 0.0, -3.147], [3.777, 4.451, -3.147], [0.0, 3.561, -3.147], [3.777, 0.89, -3.147], [2.518, 0.0, -3.147], [1.259, 4.451, -3.147], [2.518, 3.561, -3.147], [1.259, 0.89, -3.147], [1.259, 1.78, -1.888], [0.0, 6.231, -1.888], [1.259, 5.341, -1.888], [0.0, 2.67, -1.888], [3.777, 1.78, -1.888], [2.518, 6.231, -1.888], [3.777, 5.341, -1.888], [2.518, 2.67, -1.888], [2.518, 3.561, -0.629], [1.259, 0.89, -0.629], [2.518, 0.0, -0.629], [1.259, 4.451, -0.629], [0.0, 3.561, -0.629], [3.777, 0.89, -0.629], [0.0, 0.0, -0.629], [3.777, 4.451, -0.629], [3.777, 5.341, 0.629], [2.518, 2.67, 0.629], [3.777, 1.78, 0.629], [2.518, 6.231, 0.629], [1.259, 5.341, 0.629], [0.0, 2.67, 0.629], [1.259, 1.78, 0.629], [0.0, 6.231, 0.629], [0.0, 0.0, 1.888], [3.777, 4.451, 1.888], [0.0, 3.561, 1.888], [3.777, 0.89, 1.888], [2.518, 0.0, 1.888], [1.259, 4.451, 1.888], [2.518, 3.561, 1.888], [1.259, 0.89, 1.888], [1.259, 1.78, 3.147], [0.0, 6.231, 3.147], [1.259, 5.341, 3.147], [0.0, 2.67, 3.147], [3.777, 1.78, 3.147], [2.518, 6.231, 3.147], [3.777, 5.341, 3.147], [2.518, 2.67, 3.147], [3.776, 0.89, 4.402], [-0.006, 3.564, 4.4], [1.258, 4.452, 4.403], [5.038, 0.0, 4.402], [3.768, 4.452, 4.408], [1.263, 0.888, 4.407], [2.519, 0.001, 4.417], [2.515, 3.562, 4.415], [5.032, 2.664, 5.647], [5.035, 6.226, 5.654], [3.779, 1.785, 5.66], [1.253, 5.346, 5.661], [1.254, 1.788, 5.671], [3.777, 5.348, 5.675], [2.521, 2.661, 5.692], [2.512, 6.221, 5.692], [3.783, 0.867, 6.864], [1.246, 4.428, 6.863], [0.018, 3.55, 6.9], [5.01, 7.113, 6.907], [1.237, 0.878, 6.917], [3.79, 4.434, 6.918], [2.497, 0.04, 6.962], [2.529, 3.598, 6.963], [4.747, 5.887, 8.442], [0.283, 2.332, 8.443], [2.812, 1.449, 8.815], [2.218, 5.006, 8.817], [3.119, 6.639, 10.735], [1.921, 3.078, 10.74], [4.441, 4.084, 10.744], [0.6, 0.526, 10.748], [3.127, 1.498, 12.621], [1.914, 5.058, 12.62], [4.487, 6.077, 12.63], [0.552, 2.518, 12.633], [1.959, 3.073, 14.531], [4.422, 4.097, 14.533], [3.08, 6.633, 14.532], [0.62, 0.534, 14.533], [3.137, 1.5, 16.428], [1.902, 5.058, 16.428], [4.476, 6.084, 16.429], [0.563, 2.523, 16.43], [1.969, 3.078, 18.333], [4.431, 4.097, 18.339], [3.069, 6.638, 18.333], [0.61, 0.536, 18.339]]}, "structure_relaxed_in_r2scan": {"lattice_angstrom": [[5.035, 0.0, 0.0], [0.0, 7.121, 0.0], [2.517, 2.861, 31.136]], "species": ["Si", "Zr", "Si", "Zr", "Zr", "Zr", "Si", "Si", "C", "C", "C", "C", "C", "C", "C", "C", "C", "C", "C", "C", "C", "C", "C", "C", "C", "C", "C", "C", "C", "C", "C", "C", "C", "C", "C", "C", "C", "C", "C", "C", "C", "C", "C", "C", "C", "C", "C", "C", "C", "C", "C", "C", "C", "C", "C", "C", "C", "C", "C", "C", "C", "C", "C", "C", "C", "C", "C", "C", "C", "C", "C", "C", "C", "C", "C", "C", "C", "C", "C", "C", "C", "C", "C", "C", "C", "C", "C", "C", "C", "C", "C", "C", "C", "C", "C", "C", "C", "C", "C", "C", "C", "C", "C", "C", "Si", "Si", "Zr", "Zr", "Si", "Si", "Zr", "Zr", "Zr", "Zr", "Si", "Si", "Si", "Zr", "Si", "Zr", "Zr", "Zr", "Si", "Si", "Si", "Zr", "Si", "Zr"], "cartesian_positions_angstrom": [[1.961, 3.196, -10.788], [0.576, 5.704, -10.777], [3.077, 6.756, -10.787], [4.462, 2.143, -10.777], [2.239, 1.307, -8.826], [2.799, 4.866, -8.825], [0.24, 3.887, -8.43], [4.799, 0.331, -8.427], [2.529, 2.625, -6.945], [2.51, 6.184, -6.944], [3.802, 1.798, -6.92], [1.233, 5.362, -6.922], [0.014, 2.672, -6.901], [5.021, 6.233, -6.902], [3.797, 5.36, -6.858], [1.24, 1.801, -6.86], [2.518, 3.565, -5.696], [2.517, 0.004, -5.696], [1.253, 4.44, -5.685], [3.782, 0.879, -5.681], [5.033, 3.559, -5.652], [3.78, 4.437, -5.662], [0.003, -0.0, -5.653], [1.257, 0.877, -5.666], [2.518, 2.668, -4.413], [1.261, 5.339, -4.412], [2.519, 6.228, -4.414], [3.774, 1.777, -4.41], [-0.002, 2.666, -4.4], [-0.0, 6.228, -4.401], [3.775, 5.337, -4.401], [1.262, 1.778, -4.405], [0.0, 0.0, -3.147], [3.777, 4.451, -3.147], [0.0, 3.561, -3.147], [3.777, 0.89, -3.147], [2.518, 0.0, -3.147], [1.259, 4.451, -3.147], [2.518, 3.561, -3.147], [1.259, 0.89, -3.147], [1.259, 1.78, -1.888], [0.0, 6.231, -1.888], [1.259, 5.341, -1.888], [0.0, 2.67, -1.888], [3.777, 1.78, -1.888], [2.518, 6.231, -1.888], [3.777, 5.341, -1.888], [2.518, 2.67, -1.888], [2.518, 3.561, -0.629], [1.259, 0.89, -0.629], [2.518, 0.0, -0.629], [1.259, 4.451, -0.629], [0.0, 3.561, -0.629], [3.777, 0.89, -0.629], [0.0, 0.0, -0.629], [3.777, 4.451, -0.629], [3.777, 5.341, 0.629], [2.518, 2.67, 0.629], [3.777, 1.78, 0.629], [2.518, 6.231, 0.629], [1.259, 5.341, 0.629], [0.0, 2.67, 0.629], [1.259, 1.78, 0.629], [0.0, 6.231, 0.629], [0.0, 0.0, 1.888], [3.777, 4.451, 1.888], [0.0, 3.561, 1.888], [3.777, 0.89, 1.888], [2.518, 0.0, 1.888], [1.259, 4.451, 1.888], [2.518, 3.561, 1.888], [1.259, 0.89, 1.888], [1.259, 1.78, 3.147], [0.0, 6.231, 3.147], [1.259, 5.341, 3.147], [0.0, 2.67, 3.147], [3.777, 1.78, 3.147], [2.518, 6.231, 3.147], [3.777, 5.341, 3.147], [2.518, 2.67, 3.147], [3.773, 0.891, 4.4], [-0.002, 3.564, 4.402], [1.261, 4.452, 4.399], [5.036, 0.003, 4.402], [3.774, 4.454, 4.413], [1.261, 0.893, 4.413], [2.516, 0.001, 4.416], [2.518, 3.563, 4.414], [5.03, 2.667, 5.652], [5.037, 6.228, 5.652], [3.777, 1.789, 5.662], [1.256, 5.35, 5.662], [1.252, 1.789, 5.686], [3.781, 5.348, 5.687], [2.517, 2.663, 5.696], [2.516, 6.222, 5.697], [3.793, 0.869, 6.858], [1.238, 4.43, 6.858], [0.016, 3.556, 6.902], [5.016, 7.116, 6.902], [1.232, 0.862, 6.92], [3.799, 4.421, 6.92], [2.508, 0.041, 6.945], [2.523, 3.602, 6.945], [4.789, 5.913, 8.441], [0.243, 2.352, 8.441], [2.8, 1.361, 8.823], [2.232, 4.922, 8.823], [3.077, 6.594, 10.784], [1.957, 3.033, 10.784], [4.459, 4.088, 10.776], [0.576, 0.527, 10.777], [3.112, 1.441, 12.677], [1.923, 5.002, 12.677], [4.503, 6.06, 12.675], [0.532, 2.499, 12.675], [1.974, 3.035, 14.612], [4.428, 4.085, 14.593], [3.061, 6.595, 14.612], [0.607, 0.524, 14.593], [3.125, 1.446, 16.542], [1.911, 5.006, 16.542], [4.492, 6.056, 16.523], [0.544, 2.496, 16.522], [1.985, 3.031, 18.46], [4.441, 4.088, 18.457], [3.05, 6.592, 18.46], [0.595, 0.528, 18.457]]}}], "notes_on_the_results": {"notes": ["the search could add or remove atoms at the chemical potentials given, as if from a reservoir, and the interface energy includes what that gained; had the two crystals been their only source, with pure elements left over, the same cells would give 4.31 J/m², or less if those elements reacted in turn"]}, "run_times": ["structure search with the learned potential PET-MAD, 4 runs (124 to 190 atoms): 627 to 1,840 s each on 16 vCPUs (AMD EPYC, Intel Xeon).", "r²SCAN relaxation in our DFT code, 2 runs (124 to 128 atoms): 137 to 210 s each on 16 vCPUs (Intel Xeon).", "r²SCAN single point in our DFT code (124 atoms): 250 s on 16 vCPUs (AMD EPYC).", "r²SCAN single point in our DFT code (128 atoms): 227 s on 16 vCPUs (AMD EPYC)."]}